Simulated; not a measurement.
{"formula": "Ca4LaMg5", "space_group": "P4/mmm", "property": "a calculation that gave no result", "of": {"calculation": "magnetocrystalline anisotropy", "settings": {"functional": "r2SCAN", "self-consistent": false}}, "method": {"name": "magnetocrystalline anisotropy, for the crystal as relaxed in r²SCAN", "program": "dft"}, "caution": "The crystal's structure or ground state is in some doubt; see the notes after the results.", "structure": {"cell": {"a": 3.958, "c": 20.119}, "sites": [["Ca", "2g", 0, 0, 0.2014], ["Ca", "2g", 0, 0, 0.4004], ["La", "1a", 0, 0, 0], ["Mg", "1d", 0.5, 0.5, 0.5], ["Mg", "2h", 0.5, 0.5, 0.102], ["Mg", "2h", 0.5, 0.5, 0.3016]], "relaxed_in": "r²SCAN", "starting_structure": "a calculated one from the Alexandria database"}, "ground_state": {"method": "r²SCAN", "program": "dft", "energy_above_hull_meV_per_atom": 20, "magnetic_order": "ferromagnetic", "kind_of_order_is_decided_in_this_method": false}, "notes_on_the_results": {"notes": ["The anisotropy is not settled, since the spins' response to spin–orbit coupling could not be solved.", "The remaining notes are on the crystal's structure and ground state.", "The magnetic order is undecided, since the lowest states are too close to rank with confidence. DFT often gives a metal weak moments that the real one lacks, so this one's may not be real."]}, "run_times": {"this_calculation": ["r²SCAN single point with force-theorem magnetic anisotropy, stopped by an error (10 atoms, 162 k-points, spin-polarised): 45 s on 16 vCPUs (AMD EPYC)."]}}